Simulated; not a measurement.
{"formula": "Y2RuSi2", "space_group": "C2/m", "property": "Bader charges", "method": {"name": "r²SCAN, with Bader's analysis of the density", "program": "our DFT code", "known_error": "In our tests on over 100 crystals, our DFT code's and VASP's mean charges of an element differed by 0.01 e in the median, and by about 0.3 e at most, in perchlorates, where our DFT code's match a calculation with all the electrons."}, "notes": ["Sites are numbered by element in the order of the structure's list, and are given only where an element's atoms differ by 0.05 e or more.", "A Bader charge is not an oxidation state: in a salt it's usually smaller, and in an alloy it also counts how the atoms share the space.", "Our own script averages the atoms' charges, and gives any maximum of the density on a bond between two like atoms of a non-metal or metalloid to those atoms.", "Electrons between the atoms, as in an electride, count as an atom's unless the density has a maximum there."], "caution": "The crystal's structure or ground state is in some doubt; see the notes after the results.", "values": {"mean_charges_e": {"Y": 1.59, "Ru": -1.33, "Si": -0.93}, "charges_of_unlike_sites_e": {"Y1": 1.63, "Y2": 1.56, "Si1": -0.34, "Si2": -1.52}, "mean_basin_volumes_Å3": {"Y": 16.1, "Ru": 22.2, "Si": 22.2}}, "structure": {"cell": {"a": 10.661, "b": 4.212, "c": 10.07, "beta": 119.02}, "sites": [["Y", "4i", 0.0044, 0, 0.1761], ["Y", "4i", 0.1865, 0, 0.6073], ["Ru", "4i", 0.2708, 0, 0.1246], ["Si", "4i", 0.3503, 0, 0.9369], ["Si", "4i", 0.4981, 0, 0.6242]], "relaxed_in": "r²SCAN", "starting_structure": "a calculated one, made by putting other elements into a structure from the Materials Project or the Crystallography Open Database and relaxing it with the learned potential PET-OMat"}, "ground_state": {"method": "r²SCAN", "program": "our DFT code", "energy_above_hull_meV_per_atom": 0, "magnetic_order": "ferromagnetic"}, "notes_on_the_results": {"notes": ["The remaining notes are on the crystal's structure and ground state.", "DFT often gives a metal weak moments that the real one lacks, so this one's may not be real."]}, "run_times": {"this_property": ["Our DFT code, r²SCAN single point with Bader charges (10 atoms, 480 k-points, spin-polarised): 52 s on 16 vCPUs (AMD EPYC)."]}}